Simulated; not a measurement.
{"material": "amorphous Si₆₅La₂₅Al₁₀ oxide", "family": "silicate glasses and oxynitrides", "design": {"base": "Si", "second": "La", "second_percent": 25, "third": "Al", "third_percent": 10, "fourth": null, "fourth_percent": 0, "nitrogen": 0}, "nominal_atomic_percent": {"Al": 3.54, "La": 8.85, "O": 64.6, "Si": 23.01}, "method": "One cell of this glass, which learned potentials quenched from the melt and DFT then relaxed. One cell's values scatter about the glass's. Springs kept the hot anions from pairing. So fast a quench leaves more disorder than a real glass has, and the composition may really crystallise or unmix. VASP then calculated the cells in r²SCAN+rVV10 at one k-point, without spin. A cell counts as relaxed if no force is over 0.15 eV/Å. A learned potential proposes how the ions follow a strain or a field, and directions in which it slides are pinned. That can leave one cell's modulus a fifth too high. The moduli are Voigt's averages, an upper bound. Neighbours are counted within 1.32 times the cation's usual distance to its three nearest anions, and their means are over the cations. The mean bond length averages each kind of bond's median. The formation energy is from the elements' crystals and molecules, whose runs had their own cutoff and k-meshes, with no correction. The electrons' responses are plain r²SCAN's. The spectrum is of independent electrons on a finer mesh, with the empty bands raised by HSE06's shift. Tauc's line is fitted where α is 30,000 to 200,000 per cm, and no gap is given where it ends well below the cells' lowest transitions. The index is at 633 nm, from ε∞ in a finite field, with that spectrum's dispersion.", "check_against_measurements": {"summary": "Against measurements on dense films and bulk glasses of oxides and oxynitrides, this method's mean error, and its root-mean-square error in a change, were: density 1% low and 5% (45 cases); Young's modulus 18% low and 21% (29 cases); index 1% high and 3% (34 cases); dielectric constant κ 3% low and 37% (76 cases); Tauc gap 13% low and 23% (31 cases, and 1 with no value). Over amorphous materials of all sorts, they were 1% high and 2% for 50 bond lengths, and 1% high and 13% for 53 coordination numbers. No formation energy or thermal conductivity was compared.", "properties": {"density": {"bar": "met", "least_change_taken_as_resolved": "12%"}, "Young's modulus": {"bar": "missed, with an error in a change of 21% (23% among films), against a bar of 11% and 64% for predicting no change", "least_change_taken_as_resolved": "26%"}, "refractive index": {"bar": "missed, with an error in a change of 4.1% among films, against a bar of 3.5% and 19% for predicting no change", "least_change_taken_as_resolved": "7%"}, "dielectric constant κ": {"bar": "missed, with an error in a change of 37% (45% among films), against a bar of 15% and 90% for predicting no change", "least_change_taken_as_resolved": "57%"}, "Tauc gap": {"bar": "missed, with an error in a change of 23%, against a bar of 9% and 39% for predicting no change", "least_change_taken_as_resolved": "26%"}, "mean bond length": {"bar": "missed, with an error in a change of 2.7% among films, against a bar of 2% and 22% for predicting no change", "least_change_taken_as_resolved": "4%"}, "mean coordination number": {"bar": "missed, with an error in a change of 13% (15% among films), against a bar of 10% and 69% for predicting no change", "least_change_taken_as_resolved": "17%"}}}, "atoms_in_the_cell": {"Al": 4, "La": 10, "O": 67, "Si": 23}, "density_g_per_cm3": 3.745, "youngs_modulus_gpa": 88.935, "mean_coordination": 4.946, "mean_bond_length_angstrom": 2.008, "formation_energy_ev_per_atom": -3.227, "static_dielectric_constant": 8.986, "refractive_index": 1.688, "tauc_gap_ev": 6.276, "bulk_modulus_gpa": 65.048, "shear_modulus_gpa": 34.955, "electronic_dielectric_constant": 2.809, "hse06_gap_between_levels_at_gamma_ev": 5.675, "failures": [], "structure_from_the_learned_potential": {"cubic_cell_side_angstrom": 11.281, "positions_angstrom": {"Al": [[4.412, 10.161, 4.219], [5.377, 9.43, 1.591], [7.934, 1.863, 5.401], [6.995, 7.878, 3.882]], "La": [[8.396, 5.257, 7.932], [8.38, 4.836, 3.566], [1.13, 10.026, 5.325], [8.162, 7.111, 0.368], [4.593, 4.896, 9.139], [10.655, 8.232, 2.598], [1.574, 1.404, 10.384], [5.651, 1.261, 10.878], [2.384, 5.763, 3.278], [2.13, 1.312, 3.044]], "O": [[7.723, 2.936, 10.693], [2.942, 3.88, 10.428], [0.243, 2.902, 6.68], [9.446, 9.936, 8.436], [2.673, 7.011, 8.305], [6.774, 5.409, 10.097], [10.604, 7.194, 0.508], [7.498, 4.885, 1.312], [3.429, 9.55, 7.987], [6.611, 10.615, 0.983], [7.376, 2.744, 6.794], [5.187, 0.292, 3.379], [2.254, 10.396, 10.327], [8.036, 10.946, 3.212], [8.624, 7.471, 8.054], [5.966, 0.651, 7.429], [3.658, 9.805, 1.747], [6.409, 6.469, 4.785], [10.068, 0.684, 6.843], [0.217, 4.675, 0.555], [10.547, 5.453, 2.88], [9.489, 3.435, 8.611], [0.859, 5.16, 5.331], [3.707, 0.867, 9.208], [6.134, 2.055, 1.67], [2.946, 11.174, 4.65], [8.916, 9.323, 1.312], [4.411, 2.744, 3.762], [5.01, 7.688, 9.054], [4.273, 5.075, 5.155], [5.963, 5.399, 7.201], [0.086, 0.429, 9.029], [5.719, 2.85, 8.889], [5.744, 8.878, 3.185], [10.16, 10.12, 4.534], [3.186, 8.701, 4.053], [8.939, 0.713, 1.068], [8.716, 1.004, 9.206], [9.452, 5.596, 10.251], [7.364, 8.813, 9.88], [4.436, 7.405, 6.471], [3.545, 4.788, 1.68], [5.654, 8.142, 0.358], [4.984, 10.119, 10.013], [1.184, 9.943, 2.873], [7.754, 0.048, 5.657], [8.162, 7.066, 2.822], [10.292, 2.323, 10.856], [0.401, 1.108, 1.318], [1.878, 7.606, 2.045], [6.915, 2.404, 4.116], [0.541, 1.043, 4.86], [0.169, 6.664, 7.272], [0.215, 7.584, 4.783], [4.772, 2.811, 6.483], [9.516, 2.427, 5.006], [9.537, 5.726, 5.648], [7.922, 8.863, 4.952], [1.902, 4.677, 7.672], [6.995, 9.563, 7.55], [5.299, 3.8, 0.022], [1.229, 3.67, 2.779], [3.43, 2.07, 0.909], [0.773, 6.043, 9.751], [9.981, 3.024, 2.064], [2.505, 3.24, 5.396], [5.303, 10.025, 5.694]], "Si": [[2.5, 9.008, 2.582], [1.31, 6.12, 8.267], [3.681, 3.651, 0.577], [9.064, 2.504, 9.795], [10.753, 1.752, 5.807], [8.192, 8.926, 8.414], [5.338, 6.133, 5.928], [8.136, 10.687, 1.615], [3.891, 8.002, 7.876], [11.013, 6.355, 5.695], [3.48, 10.557, 9.355], [10.214, 1.702, 1.091], [5.75, 8.693, 10.13], [10.898, 5.875, 10.89], [6.901, 4.26, 11.258], [6.435, 10.664, 6.546], [5.976, 2.269, 7.434], [11.167, 4.192, 2.074], [4.103, 3.429, 5.189], [9.936, 0.207, 8.413], [8.585, 10.251, 4.569], [1.363, 3.955, 6.297], [5.724, 1.782, 3.172]]}}, "structure_relaxed_by_dft": {"cubic_cell_side_angstrom": 11.254, "positions_angstrom": {"Al": [[4.407, 10.108, 4.208], [5.366, 9.412, 1.589], [7.926, 1.858, 5.388], [6.985, 7.842, 3.873]], "La": [[8.366, 5.243, 7.912], [8.377, 4.81, 3.56], [1.124, 10.0, 5.329], [8.142, 7.087, 0.354], [4.56, 4.895, 9.133], [10.63, 8.207, 2.581], [1.561, 1.414, 10.371], [5.632, 1.255, 10.833], [2.396, 5.789, 3.279], [2.133, 1.303, 3.037]], "O": [[7.703, 2.937, 10.658], [2.921, 3.874, 10.422], [0.226, 2.912, 6.665], [9.438, 9.929, 8.398], [2.684, 6.991, 8.301], [6.748, 5.411, 10.078], [10.57, 7.162, 0.503], [7.479, 4.869, 1.32], [3.409, 9.53, 7.961], [6.59, 10.591, 0.969], [7.369, 2.747, 6.774], [5.173, 0.266, 3.359], [2.231, 10.368, 10.313], [8.001, 10.899, 3.202], [8.633, 7.449, 8.079], [5.967, 0.647, 7.44], [3.647, 9.784, 1.73], [6.393, 6.432, 4.76], [9.993, 0.717, 6.802], [0.243, 4.659, 0.578], [10.546, 5.462, 2.898], [9.484, 3.424, 8.569], [0.869, 5.152, 5.31], [3.677, 0.873, 9.182], [6.12, 2.039, 1.651], [2.942, 11.113, 4.645], [8.898, 9.309, 1.285], [4.399, 2.715, 3.738], [5.024, 7.682, 9.015], [4.249, 5.052, 5.131], [5.932, 5.369, 7.181], [0.102, 0.477, 8.949], [5.699, 2.855, 8.871], [5.727, 8.842, 3.182], [10.127, 10.098, 4.528], [3.179, 8.646, 4.02], [8.908, 0.735, 1.075], [8.694, 1.006, 9.193], [9.424, 5.531, 10.25], [7.355, 8.82, 9.867], [4.415, 7.383, 6.435], [3.559, 4.777, 1.706], [5.64, 8.118, 0.362], [4.958, 10.099, 9.992], [1.177, 9.93, 2.869], [7.723, 0.046, 5.641], [8.159, 7.058, 2.807], [10.268, 2.337, 10.834], [0.4, 1.137, 1.325], [1.848, 7.594, 2.016], [6.898, 2.383, 4.104], [0.54, 1.041, 4.851], [0.177, 6.647, 7.259], [0.233, 7.581, 4.78], [4.766, 2.781, 6.452], [9.491, 2.45, 4.957], [9.513, 5.722, 5.63], [7.891, 8.829, 4.959], [1.921, 4.664, 7.65], [6.982, 9.524, 7.533], [5.281, 3.785, 0.026], [1.244, 3.657, 2.809], [3.41, 2.059, 0.926], [0.776, 6.012, 9.736], [9.954, 3.043, 2.079], [2.495, 3.205, 5.384], [5.279, 9.998, 5.694]], "Si": [[2.483, 8.99, 2.559], [1.319, 6.101, 8.256], [3.673, 3.64, 0.596], [9.045, 2.512, 9.767], [10.717, 1.768, 5.777], [8.189, 8.911, 8.402], [5.316, 6.104, 5.903], [8.113, 10.668, 1.599], [3.893, 7.987, 7.848], [10.995, 6.343, 5.68], [3.454, 10.534, 9.332], [10.18, 1.725, 1.099], [5.742, 8.682, 10.11], [10.876, 5.837, 10.873], [6.878, 4.25, 11.233], [6.418, 10.634, 6.542], [5.968, 2.268, 7.419], [11.163, 4.191, 2.1], [4.088, 3.4, 5.165], [9.909, 0.231, 8.373], [8.552, 10.216, 4.564], [1.366, 3.943, 6.277], [5.712, 1.759, 3.155]]}}, "run_times": ["melt and quench on the learned potential PET-MAD-S 1.6 (with VASP's single points, to correct its pressure), 6 runs (99 to 104 atoms): 6,785 to 9,303 s each on 4 vCPUs (AMD EPYC).", "r²SCAN+rVV10 relaxation in VASP, 6 runs (99 to 104 atoms): 348 to 757 s each on 16 vCPUs (AMD EPYC, Intel Xeon).", "r²SCAN response to a field in VASP, 4 runs (99 to 104 atoms): 1,178 to 3,830 s each on 16 vCPUs (AMD EPYC, Intel Xeon).", "r²SCAN+rVV10 force constants in VASP, 4 runs (99 to 104 atoms): 703 to 1,180 s each on 16 vCPUs (AMD EPYC, Intel Xeon).", "r²SCAN+rVV10 elastic constants in VASP, 6 runs (99 to 104 atoms): 1,162 to 1,657 s each on 16 vCPUs (AMD EPYC, Intel Xeon).", "HSE06 levels in VASP, 4 runs (99 to 104 atoms): 199 to 418 s each on 16 vCPUs (AMD EPYC, Intel Xeon).", "r²SCAN optical spectrum in VASP, 4 runs (99 to 104 atoms): 700 to 1,193 s each on 16 vCPUs (AMD EPYC, Intel Xeon).", "r²SCAN response to a field in VASP (again, by damped steps, as the Born charges had missed their sum rule) (104 atoms): 1,356 s on 16 vCPUs (Intel Xeon)."]}